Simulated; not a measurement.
{"material": "amorphous SiO₂/largely crystalline HfO₂ with an oxide layer of 50% Li and 50% Nb", "family": "dipole layers between amorphous silica and largely crystalline hafnia", "design": {"dopant": "Li", "codopant": "Nb", "share": 50}, "added_cations_1e14_per_cm2": {"Li": 3.63, "Nb": 3.63}, "method": "Learned potentials made this structure. NEP89 quenched the two films, and PET-MAD relaxed them, and then, with every mass set to 25 u, melted the middle of the stack at 5000 K, held it at 3200 K for 4.5 ps, cooled it to 1400 K in 9 ps and then to 100 K, and relaxed it. r²SCAN at 500 eV (PAW, Γ point, dipole correction) then relaxed it for up to 12 steps, towards 0.12 eV/Å. Atoms tagged 0 stayed where the potentials put them, and those tagged 2 moved as one body. The undoped stacks' and crystalline oxides' values were calculated beforehand in the DFT code, with the same PAW files. A threshold shift is the vacuum step of a blank, which is the same stack with a layer of HfO₂, less this stack's.", "check_against_measurements": "This method missed its check: for six elements, differences between mean shifts were 0.32 V off, where 0.25 was allowed and predicting no change gives 0.44. That supports a large change's direction, and not its size. The other quantities are unchecked. No measured shift was compared for Li. No measured shift was compared for Nb.", "limits": "There is no silicon channel, gate metal or fixed charge, and the layer was put at the interface by hand. The potentials have no explicit long-range electrostatics. PET-MAD's energies favour large dipoles more than r²SCAN's do, so it probably exaggerates differences between layers. The slab's free faces can set its gap. The melt's height is fixed by an assumed volume for each oxide, which the added thickness mostly repeats.", "note": "This is one small glass. Its step scatters from glass to glass by 0.6 to 1.2 V, depending on the layer, so only the mean of many is a prediction. A state's shares are as the DFT code divides it among the atoms, and another division would give other shares.", "zero_of_the_shifts": "The blank only adds HfO₂ to HfO₂, which should shift nothing, yet its vacuum step lies 0.26 ± 0.05 V from that of the stack with no layer, for an unknown cause. So the zero of these shifts is unsure by about that much, and those from the blank were mostly more negative than the measured ones.", "threshold_shift_of_all_cells_V": {"mean": -0.575, "standard_error": 0.079, "cells": 125, "mean_from_the_stack_with_no_layer": -0.315}, "r2SCAN": {"vacuum_step_hafnia_less_silica_eV": -1.22, "slab_gap_eV": 2.709, "highest_filled_state_shares": {"Si": 0.03, "O": 0.94, "Hf": 0.01, "Nb": 0.0, "Li": 0.02}, "lowest_empty_state_shares": {"Si": 0.0, "O": 0.3, "Hf": 0.05, "Nb": 0.64, "Li": 0.0}, "threshold_shift_V": -0.173, "largest_force_left_eV_per_angstrom": 0.047, "dopants": {"Li": {"effective_coordination_number": 2.94, "oxygen_bond_angstrom": 1.999, "share_of_its_oxygens_on_Si": 0.25, "share_of_its_oxygens_on_Hf": 0.58}, "Nb": {"effective_coordination_number": 4.43, "oxygen_bond_angstrom": 1.905, "share_of_its_oxygens_on_Si": 0.11, "share_of_its_oxygens_on_Hf": 0.67}}, "Si_O_Si_bridges": 45, "oxygens_on_one_Si": 5, "O_O_bonds": 0}, "structure_from_the_learned_potentials": {"cell_angstrom": [10.5, 10.5, 29.0], "elements": "Si O O O O O O O O O Si Si O Si O O O O O Si O O Si Si Si O O Si O O O O O Si Si Si Si O O O Si O Si O O Si O Si O O O O O O O Si Si O O Si O Si Si O O Si O O O O O Si Hf Hf O Hf Hf O O O Hf O Hf O O O O O O O O O O O Hf Hf O O O O O O O O O O O Hf O O O Hf O Hf Hf O Hf O O Hf O Hf Hf O O Hf O O Hf O O Hf Hf O Hf O O O Hf O Hf O O Hf Nb O O O Nb O O Li Nb O Li O O Nb O O O Li Li O", "tags": "01001000000011111010000110011010001111010101011010101011001001100001111011121212221222222221112211222112122112121211121212221112211121211112122111111111111111111111", "positions_angstrom": [[1.001, 0.464, 6.429], [0.75, 9.521, 10.276], [0.733, 9.462, 5.803], [10.414, 1.648, 6.088], [2.69, 9.607, 12.183], [9.079, 9.995, 8.767], [3.467, 5.588, 7.642], [7.79, 6.24, 5.441], [2.524, 7.428, 5.816], [0.857, 7.606, 7.754], [3.625, 1.691, 6.893], [9.263, 5.832, 6.024], [9.317, 2.521, 12.432], [3.756, 8.795, 11.252], [2.713, 2.056, 14.246], [6.579, 2.676, 12.433], [5.449, 4.976, 14.064], [1.061, 4.887, 7.991], [0.441, 0.348, 12.483], [0.24, 6.236, 8.384], [2.949, 3.075, 7.38], [9.174, 3.035, 8.121], [0.988, 7.881, 6.152], [6.769, 5.779, 13.68], [2.485, 3.896, 11.37], [4.939, 6.402, 5.493], [7.831, 2.153, 6.063], [0.067, 1.789, 11.751], [0.442, 6.41, 9.995], [4.55, 7.909, 7.574], [5.059, 1.897, 10.285], [6.599, 3.22, 8.121], [0.977, 0.293, 8.035], [2.572, 4.368, 8.254], [7.975, 3.03, 13.229], [0.006, 0.068, 9.305], [1.496, 6.788, 11.194], [7.368, 8.913, 10.619], [10.41, 6.859, 5.432], [2.87, 7.526, 10.677], [3.802, 6.824, 6.608], [7.971, 3.98, 10.48], [9.294, 2.764, 6.497], [7.977, 4.612, 13.638], [5.089, 1.95, 6.225], [6.379, 7.719, 11.242], [2.793, 4.057, 9.798], [7.906, 3.385, 9.098], [1.36, 2.784, 11.683], [3.947, 0.714, 8.126], [5.078, 8.318, 12.047], [9.305, 6.053, 7.648], [10.218, 1.397, 10.196], [6.349, 5.993, 7.603], [1.977, 5.372, 11.918], [5.104, 2.304, 11.87], [7.565, 9.588, 9.097], [6.233, 4.165, 5.666], [0.784, 7.885, 12.214], [6.339, 5.727, 5.997], [6.504, 0.295, 8.871], [4.956, 0.554, 9.375], [1.09, 9.483, 11.87], [2.498, 0.951, 5.982], [7.126, 8.416, 8.078], [6.422, 2.822, 6.534], [9.533, 4.225, 5.772], [6.898, 6.962, 14.835], [5.747, 7.056, 9.881], [3.931, 3.498, 12.058], [4.328, 9.759, 10.092], [5.906, 7.376, 8.308], [0.005, 0.204, 18.062], [6.992, 0.253, 18.18], [5.412, 4.531, 17.873], [8.82, 7.053, 23.14], [5.365, 8.077, 19.41], [1.816, 8.308, 21.555], [10.493, 1.678, 19.555], [1.819, 0.333, 21.75], [3.568, 9.72, 22.039], [5.318, 8.308, 21.557], [3.553, 0.319, 18.185], [0.072, 5.904, 23.563], [3.568, 3.097, 23.51], [8.819, 5.581, 21.754], [0.069, 8.343, 23.512], [5.317, 3.057, 21.554], [7.065, 3.096, 23.51], [7.068, 8.346, 23.515], [3.57, 0.657, 23.564], [6.199, 7.176, 17.665], [3.542, 4.192, 19.8], [6.992, 9.454, 19.848], [3.569, 4.468, 22.039], [0.069, 9.718, 22.042], [1.604, 4.315, 17.958], [0.133, 6.852, 19.851], [0.069, 3.095, 23.508], [7.068, 0.656, 23.568], [1.819, 3.058, 21.554], [7.14, 6.869, 19.87], [5.292, 1.514, 17.92], [3.569, 5.906, 23.566], [9.005, 6.689, 17.958], [8.818, 8.308, 21.557], [5.321, 0.332, 21.75], [8.84, 8.116, 19.493], [1.74, 1.657, 17.799], [5.318, 5.582, 21.75], [3.499, 1.7, 19.668], [7.068, 9.718, 22.044], [8.64, 1.528, 17.671], [1.82, 7.053, 23.137], [5.256, 2.955, 19.388], [7.074, 4.194, 19.875], [5.739, 8.135, 15.921], [8.818, 0.332, 21.754], [3.679, 6.925, 19.181], [5.319, 1.803, 23.137], [3.965, 7.014, 16.303], [8.818, 1.804, 23.139], [5.318, 7.053, 23.14], [7.067, 5.907, 23.564], [4.511, 9.36, 14.884], [7.212, 5.549, 18.343], [0.453, 3.054, 15.657], [0.069, 0.656, 23.564], [1.82, 1.805, 23.137], [0.044, 4.239, 19.915], [0.13, 9.396, 19.852], [1.89, 8.112, 19.395], [7.067, 4.469, 22.039], [3.562, 9.41, 19.888], [0.07, 4.469, 22.038], [4.626, 0.967, 12.62], [3.134, 0.635, 16.191], [5.455, 1.822, 15.147], [8.764, 2.756, 19.395], [1.821, 5.583, 21.747], [1.814, 2.908, 19.46], [3.565, 8.347, 23.509], [8.818, 3.058, 21.555], [3.458, 5.563, 17.562], [4.24, 0.743, 14.5], [1.514, 6.726, 17.772], [7.084, 9.938, 16.154], [5.157, 9.452, 17.861], [2.119, 2.553, 15.956], [7.051, 1.7, 19.679], [3.343, 4.057, 16.06], [5.32, 3.719, 15.6], [8.534, 0.284, 15.151], [8.159, 2.176, 14.65], [9.164, 3.039, 16.233], [6.965, 6.601, 12.239], [8.807, 9.541, 18.126], [0.078, 5.574, 18.448], [8.548, 9.878, 13.702], [10.217, 0.096, 16.022], [1.834, 9.499, 17.91], [2.823, 8.668, 15.999], [3.762, 4.52, 13.876], [8.909, 4.248, 17.917]]}, "structure_after_r2SCAN": {"cell_angstrom": [10.5, 10.5, 29.0], "elements": "Si O O O O O O O O O Si Si O Si O O O O O Si O O Si Si Si O O Si O O O O O Si Si Si Si O O O Si O Si O O Si O Si O O O O O O O Si Si O O Si O Si Si O O Si O O O O O Si Hf Hf O Hf Hf O O O Hf O Hf O O O O O O O O O O O Hf Hf O O O O O O O O O O O Hf O O O Hf O Hf Hf O Hf O O Hf O Hf Hf O O Hf O O Hf O O Hf Hf O Hf O O O Hf O Hf O O Hf Nb O O O Nb O O Li Nb O Li O O Nb O O O Li Li O", "tags": "01001000000011111010000110011010001111010101011010101011001001100001111011121212221222222221112211222112122112121211121212221112211121211112122111111111111111111111", "positions_angstrom": [[1.001, 0.464, 6.429], [0.76, 9.538, 10.263], [0.733, 9.462, 5.803], [10.414, 1.648, 6.088], [2.677, 9.633, 12.17], [9.079, 9.995, 8.767], [3.467, 5.588, 7.642], [7.79, 6.24, 5.441], [2.524, 7.428, 5.816], [0.857, 7.606, 7.754], [3.625, 1.691, 6.893], [9.263, 5.832, 6.024], [9.285, 2.547, 12.395], [3.746, 8.812, 11.246], [2.6, 2.116, 14.122], [6.544, 2.728, 12.378], [5.42, 5.004, 14.006], [1.061, 4.887, 7.991], [0.423, 0.376, 12.462], [0.24, 6.236, 8.384], [2.949, 3.075, 7.38], [9.174, 3.035, 8.121], [0.988, 7.881, 6.152], [6.742, 5.812, 13.646], [2.454, 3.923, 11.363], [4.939, 6.402, 5.493], [7.831, 2.153, 6.063], [0.04, 1.814, 11.727], [0.431, 6.426, 9.995], [4.55, 7.909, 7.574], [5.048, 1.933, 10.243], [6.599, 3.22, 8.121], [0.977, 0.293, 8.035], [2.572, 4.368, 8.254], [7.938, 3.077, 13.17], [-0.0, 0.075, 9.298], [1.476, 6.812, 11.197], [7.361, 8.925, 10.615], [10.41, 6.859, 5.432], [2.856, 7.542, 10.684], [3.802, 6.824, 6.608], [7.974, 4.003, 10.469], [9.294, 2.764, 6.497], [7.957, 4.652, 13.611], [5.089, 1.95, 6.225], [6.37, 7.739, 11.229], [2.782, 4.077, 9.798], [7.906, 3.385, 9.098], [1.322, 2.817, 11.648], [3.947, 0.714, 8.126], [5.066, 8.326, 12.041], [9.305, 6.053, 7.648], [10.201, 1.408, 10.175], [6.349, 5.993, 7.603], [1.957, 5.397, 11.923], [5.073, 2.352, 11.823], [7.565, 9.588, 9.097], [6.233, 4.165, 5.666], [0.766, 7.916, 12.211], [6.339, 5.727, 5.997], [6.504, 0.295, 8.871], [4.958, 0.565, 9.37], [1.077, 9.509, 11.856], [2.498, 0.951, 5.982], [7.126, 8.416, 8.078], [6.422, 2.822, 6.534], [9.533, 4.225, 5.772], [6.826, 7.009, 14.787], [5.734, 7.067, 9.878], [3.903, 3.535, 12.037], [4.333, 9.772, 10.094], [5.906, 7.376, 8.308], [-0.112, 0.303, 17.939], [6.856, 0.358, 18.042], [5.281, 4.632, 17.738], [8.682, 7.165, 22.994], [5.231, 8.185, 19.278], [1.678, 8.419, 21.409], [10.354, 1.793, 19.423], [1.681, 0.444, 21.604], [3.43, 9.831, 21.893], [5.18, 8.419, 21.411], [3.427, 0.422, 18.063], [-0.066, 6.015, 23.417], [3.43, 3.208, 23.364], [8.681, 5.692, 21.608], [-0.069, 8.455, 23.366], [5.179, 3.168, 21.408], [6.927, 3.207, 23.364], [6.93, 8.457, 23.369], [3.432, 0.768, 23.418], [6.078, 7.296, 17.556], [3.398, 4.317, 19.637], [6.855, 9.563, 19.704], [3.431, 4.58, 21.893], [-0.069, 9.83, 21.896], [1.457, 4.411, 17.808], [-0.002, 6.963, 19.716], [-0.069, 3.206, 23.362], [6.93, 0.768, 23.422], [1.681, 3.17, 21.408], [7.003, 6.967, 19.748], [5.16, 1.628, 17.796], [3.431, 6.017, 23.42], [8.865, 6.806, 17.829], [8.68, 8.419, 21.411], [5.183, 0.444, 21.604], [8.696, 8.224, 19.35], [1.596, 1.761, 17.669], [5.18, 5.694, 21.604], [3.359, 1.822, 19.53], [6.93, 9.83, 21.898], [8.509, 1.63, 17.525], [1.682, 7.164, 22.991], [5.124, 3.061, 19.247], [6.944, 4.299, 19.728], [5.623, 8.212, 15.807], [8.68, 0.443, 21.608], [3.552, 7.039, 19.048], [5.181, 1.915, 22.991], [3.849, 7.083, 16.196], [8.68, 1.915, 22.993], [5.18, 7.165, 22.994], [6.929, 6.018, 23.418], [4.364, 9.421, 14.798], [7.079, 5.66, 18.206], [0.328, 3.135, 15.481], [-0.069, 0.767, 23.418], [1.682, 1.916, 22.991], [-0.098, 4.359, 19.77], [-0.001, 9.504, 19.705], [1.765, 8.213, 19.253], [6.929, 4.581, 21.893], [3.431, 9.523, 19.753], [-0.068, 4.58, 21.892], [4.583, 1.012, 12.553], [3.004, 0.744, 16.082], [5.338, 1.879, 15.07], [8.624, 2.862, 19.242], [1.683, 5.694, 21.601], [1.671, 3.016, 19.314], [3.427, 8.458, 23.363], [8.68, 3.169, 21.409], [3.316, 5.638, 17.451], [4.124, 0.806, 14.414], [1.385, 6.829, 17.643], [6.965, 9.991, 16.023], [5.025, 9.562, 17.724], [1.985, 2.645, 15.819], [6.922, 1.802, 19.54], [3.216, 4.148, 15.923], [5.22, 3.776, 15.544], [8.441, 0.326, 15.055], [8.071, 2.21, 14.581], [9.037, 3.121, 16.104], [6.97, 6.622, 12.21], [8.672, 9.651, 17.998], [-0.06, 5.688, 18.31], [8.474, 9.958, 13.583], [10.127, 0.151, 15.908], [1.715, 9.594, 17.78], [2.711, 8.68, 15.873], [3.7, 4.648, 13.83], [8.782, 4.358, 17.765]]}, "run_times": ["melt and quench of 2 cells with the learned potential PET-MAD, 64 runs (164 atoms): 2,127 to 5,883 s each on 4 vCPUs (AMD EPYC, Intel Xeon).", "r²SCAN relaxation, 125 runs (164 atoms): 100 to 627 s each on 16 vCPUs (AMD EPYC, Intel Xeon).", "HSE06 single point, 4 runs (164 atoms): 667 to 823 s each on 16 vCPUs (AMD EPYC, Intel Xeon)."]}